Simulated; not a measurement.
{"formula": "CoBO3", "space_group": "P-1", "property": "refractive index and optical absorption", "method": {"name": "r²SCAN+U by independent particles, moved to HSE06's gap, without excitons, local fields, phonons or spin–orbit coupling", "program": "dft", "known_error": "We have no test on magnets, and in our tests on 54 other crystals with direct gaps over 1.2 eV, it missed the refractive index measured below the gap by 3% on average."}, "notes": ["In a magnet one shift for all transitions is crude, and those within an ion's own shell, which colour many such crystals, are missing.", "The onsets share the error of HSE06's gap. In our tests on 44 magnetic insulators of 3d metals, HSE06 missed the measured gap, mostly an edge of absorption, by 0.7 eV on average, and was usually too wide.", "The remaining notes are on the crystal's structure and ground state.", "In our tests on oxides, the gap in r²SCAN with a U missed measured ones by 0.5 eV on average, and was about as often too wide as too narrow.", "r²SCAN+U can choose the wrong magnetic order, or give one to a crystal that really has none."], "caution": "The crystal's structure or ground state is in some doubt; see the notes after the results.", "values": {"refractive_index_at_long_wavelengths": 1.92, "electronic_permittivity": 3.68, "refractive_index_at_589_nm": 2.02, "refractive_index_at_589_nm_by_polarisation": {"at 13° from c": 1.81, "at 29° from a": 1.92, "nearly perpendicular to the ac plane": 2.31}, "birefringence_at_long_wavelengths": 0.398, "birefringence_at_589_nm": 0.497, "abbe_number": 10, "onset_of_direct_absorption_at_1_per_μm_eV": 3.37, "onset_above_band_gap_eV": 0.04, "onset_of_direct_absorption_at_10_per_μm_eV": 3.42, "direct_absorption_at_589_nm_per_μm": 0, "efficiency_of_an_ideal_solar_cell_0.5_μm_thick_by_direct_absorption_percent": 1.8}, "structure": {"cell": {"a": 4.795, "b": 5.232, "c": 5.464, "alpha": 88.87, "beta": 73.07, "gamma": 65.32}, "sites": [["Co", "2i", 0.0596, 0.3487, 0.239], ["B", "2i", 0.3796, 0.7094, 0.2422], ["O", "2i", 0.1914, 0.9798, 0.2137], ["O", "2i", 0.237, 0.5515, 0.3861], ["O", "2i", 0.2937, 0.4076, 0.8804]], "relaxed_in": "r²SCAN+U (U = 2.3 eV on Co)", "starting_structure": "a calculated one from the Alexandria database"}, "ground_state": {"method": "r²SCAN+U", "program": "dft", "energy_above_hull_meV_per_atom": 114, "magnetic_order": "antiferromagnetic", "kind_of_order_is_decided_in_this_method": false}, "notes_on_the_results": {"notes": ["Every transition is moved up by 1.34 eV, which makes the least direct gap 3.37 eV, as in HSE06. The band gap in HSE06 is 3.33 eV, and without phonons nothing is absorbed between the two.", "The transition across r²SCAN+U's least direct gap is weak: its Kane energy 2|p|²/m is 0.06 eV, as a mean over polarisations. That is summed over the 2 transitions within about 0.03 eV of the lowest. No transition at that point up to 3.0 eV higher has a mean Kane energy of 1 eV. But absorption is strong just above that gap, so the transition across the least direct gap doesn't describe the edge.", "The polarisations' onsets lie close together: their spread, from where one reaches 1 per μm to where all do, is 0.04 eV.", "Up to 10 eV, the mean ε₂, smoothed by 0.1 eV, has a peak of 5.2 at 4.1 eV.", "The remaining notes are on the crystal's structure and ground state.", "Another structure of this formula, one built by analogy with a form of FeBO₃, in space group R-3c, lies 64 meV per atom below the crystal."]}, "run_times": {"this_property": ["HSE06 single point with band energies (20 atoms, 30 k-points, bands at 8 k-points, spin-polarised): 44 s on 16 vCPUs (AMD EPYC).", "r²SCAN+U single point with independent-particle optics (20 atoms, 168 k-points, 84-point k-mesh for the optics, 151 bands, k·p interpolation between the k-points, spin-polarised): 74 s on 16 vCPUs (AMD EPYC).", "r²SCAN+U single point with independent-particle optics (20 atoms, 168 k-points, 1 k-point for the optics, 48 empty bands, spin-polarised): 42 s on 16 vCPUs (AMD EPYC).", "Together these used 43 vCPU-minutes."]}}